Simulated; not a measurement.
{"formula": "CoPtSbO6", "space_group": "P-31c", "property": "Bader charges", "method": {"name": "r²SCAN+U (U = 2.3 eV on Co), with Bader's analysis of the density", "program": "our DFT code", "known_error": "In our tests on over 100 crystals, our DFT code's and VASP's mean charges of an element differed by 0.01 e in the median, and by about 0.3 e at most, in perchlorates, where our DFT code's match a calculation with all the electrons."}, "notes": ["A Bader charge is not an oxidation state: in a salt it's usually smaller, and in an alloy it also counts how the atoms share the space.", "Our own script averages the atoms' charges, and gives any maximum of the density on a bond between two like atoms of a non-metal or metalloid to those atoms.", "Electrons between the atoms, as in an electride, count as an atom's unless the density has a maximum there.", "The values leave out spin–orbit coupling.", "The remaining notes are on the crystal's structure and ground state.", "r²SCAN+U can choose the wrong magnetic order, or give one to a crystal that really has none."], "caution": "The crystal's structure or ground state is in some doubt; see the notes after the results.", "structure": {"cell": {"a": 5.178, "c": 8.638}, "sites": [["Co", "2b", 0, 0, 0], ["Pt", "2c", "1/3", "2/3", 0.25], ["Sb", "2d", "2/3", "1/3", 0.25], ["O", "12i", 0.0011, 0.346, 0.1288]], "relaxed_in": "r²SCAN+U (U = 2.3 eV on Co)", "starting_structure": "a calculated one from the Alexandria database"}, "values": {"mean_charges_e": {"Co": 1.56, "Pt": 1.75, "Sb": 3.01, "O": -1.05}, "mean_basin_volumes_Å3": {"Co": 9.2, "Pt": 12.0, "Sb": 9.1, "O": 11.7}}, "ground_state": {"method": "r²SCAN+U", "program": "our DFT code", "energy_above_hull_meV_per_atom": 94, "magnetic_order": "ferromagnetic"}, "notes_on_the_results": {"notes": ["The remaining notes are on the crystal's structure and ground state.", "Another structure of this formula, one built by analogy with a form of PtCrSbO₆, in space group P4_2nm, lies 82 meV per atom below the crystal.", "The crystal comes out as a metal with its U, which suits insulators: a U favours moments, and an order of charges or orbitals that would open a gap can be missed.", "Spin–orbit coupling takes the ground state's density of states at the Fermi level from 0.34 to 0.44 per eV per atom."]}, "run_times": {"this_property": ["Our DFT code, r²SCAN+U single point with Bader charges (18 atoms, 432 k-points, spin-polarised): 93 s on 16 vCPUs (AMD EPYC)."]}}